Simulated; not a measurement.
{"formula": "AlSnO(BO3)", "space_group": "Pnma", "property": "electric field gradients and quadrupole couplings", "method": {"name": "r²SCAN", "program": "dft", "known_error": "In our tests on 74 crystals, 83 quadrupole couplings of various elements lay typically 10% from the measured ones, and within 25% four times in five, though small ones can be far off."}, "notes": ["The gradients are for atoms at rest. Vzz is the tensor's principal value of largest size. A coupling is the size of eQVzz/h, for the isotope's tabulated quadrupole moment Q (Stone, IAEA, INDC(NDS)-0833, 2021). A site's number counts its element's sites in the structure's order.", "Spin–orbit coupling is left out, which can move the gradients at and beside Sn. In our tests it moved some heavy elements' by next to nothing, and Bi's in Bi₂Se₃ by over half.", "The remaining notes are on the crystal's structure and ground state.", "The gap in r²SCAN is typically 20 to 30% too narrow, by our tests."], "caution": "Some of these results are doubtful; see the notes after them.", "values": {"sites": {"Al": {"Vzz_1e21_V_per_m2": -2.77, "asymmetry": 0.54, "Vzz_axis": "towards a neighbouring O", "isotope": "27Al", "quadrupole_coupling_size_MHz": 9.81, "highest_NQR_line_MHz": 2.8}, "Sn": {"Vzz_1e21_V_per_m2": -21.1, "asymmetry": 0.09}, "B": {"Vzz_1e21_V_per_m2": 2.54, "asymmetry": 0.14, "isotope": "11B", "quadrupole_coupling_size_MHz": 2.5, "highest_NQR_line_MHz": 1.25}, "O1": {"Vzz_1e21_V_per_m2": 6.58, "asymmetry": 0.16, "isotope": "17O", "quadrupole_coupling_size_MHz": 4.07, "highest_NQR_line_MHz": 1.22}, "O2": {"Vzz_1e21_V_per_m2": 1.86, "asymmetry": 0.5, "isotope": "17O", "quadrupole_coupling_size_MHz": 1.15, "highest_NQR_line_MHz": 0.331}, "O3": {"Vzz_1e21_V_per_m2": -6.5, "asymmetry": 0.88, "isotope": "17O", "quadrupole_coupling_size_MHz": 4.02, "highest_NQR_line_MHz": 1.09}}}, "structure": {"cell": {"a": 7.226, "b": 5.69, "c": 7.746}, "sites": [["Al", "4a", 0, 0, 0], ["Sn", "4c", 0.0933, 0.25, 0.3618], ["B", "4c", 0.2743, 0.25, 0.7646], ["O", "4c", 0.1572, 0.25, 0.9034], ["O", "4c", 0.4009, 0.25, 0.3808], ["O", "8d", 0.1637, 0.5419, 0.1928]], "relaxed_in": "r²SCAN", "starting_structure": "a guess, made by putting other elements into another crystal's structure, and relaxing or resizing it with learned potentials"}, "ground_state": {"method": "r²SCAN", "program": "dft", "energy_above_hull_meV_per_atom": 0, "magnetic_order": "none"}, "notes_on_the_results": {"notes": ["By Löwdin's projections, Al's p orbital along the axis of Vzz holds 0.44 electrons, and the two across it 0.41 each on average. These counts move charge from anions to cations, so they compare only between sites with like neighbours, and to about 0.03 electron. In our tests an imbalance of under 0.2 electron followed the gradient poorly.", "Where the asymmetry is near 1, Vzz's sign and axis say little."]}, "run_times": {"this_property": ["r²SCAN single point with electric field gradients (28 atoms, 120 k-points): 8 s on 16 vCPUs (AMD EPYC).", "r²SCAN single point (28 atoms, 120 k-points): 9 s on 16 vCPUs (AMD EPYC).", "Together these used 4.5 vCPU-minutes."]}}